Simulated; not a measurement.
{"formula": "CuCrTaO6", "space_group": "P4_2nm", "property": "band gap", "method": {"name": "HSE06, without phonons or spin–orbit coupling, but for the values that name the coupling", "program": "dft", "known_error": "In our tests on 44 magnetic insulators of 3d metals, HSE06 missed the measured gap, mostly an edge of absorption, by 0.7 eV on average, and was usually too wide."}, "notes": ["HSE06 can hold up moments and open a false gap in a compound that is really a metal, as many with one d electron or a mixed valence are.", "That is with the moments along c, and is only an estimate, since a magnet's band edges may be other states in the two methods.", "The remaining notes are on the crystal's structure and ground state.", "r²SCAN binds monovalent Cu in oxides too weakly against divalent Cu and the metal, by about 0.1 eV for each Cu atom in our test against measurement. So it makes Cu₂O unstable against CuO and Cu, though the real one is stable.", "r²SCAN+U can choose the wrong magnetic order, or give one to a crystal that really has none."], "values": {"band_gap_eV": 1.39, "gap_type": "direct", "valence_top_at": "Γ", "conduction_bottom_at": "Γ", "least_direct_gap_eV": 1.39, "band_gap_with_spin_orbit_eV": 1.39, "sizes_of_the_largest_moments_within_atomic_spheres_μB": {"Cr": 1.67, "Cu": 1.1, "O": 0.2}}, "structure": {"cell": {"a": 4.549, "c": 8.952}, "sites": [["Cu", "2a", 0, 0, 0], ["Cr", "2a", 0, 0, 0.3343], ["Ta", "2a", 0, 0, 0.6635], ["O", "4c", 0.1962, 0.1962, 0.4976], ["O", "4c", 0.1942, 0.1942, 0.1742], ["O", "4c", 0.2092, 0.2092, 0.8299]], "relaxed_in": "r²SCAN+U (U = 1 eV on Cr)", "starting_structure": "a calculated one from the Alexandria database"}, "ground_state": {"method": "r²SCAN+U", "program": "dft", "energy_above_hull_meV_per_atom": 75, "band_gap_eV": 0.22, "band_gap_with_spin_orbit_eV": 0.22, "magnetic_order": "ferrimagnetic"}, "notes_on_the_results": {"notes": ["Both edges belong to the spin of the negative moments.", "Spin–orbit coupling doesn't change the gap in r²SCAN+U on this structure, and so is taken not to change HSE06's.", "The coupling changes the ground state's gap by at most a third, and on average narrows its direct gaps by under a third of the least one, so the bands are taken not to be inverted by it."]}, "run_times": {"this_property": ["HSE06 single point with band energies, 2 runs (18 atoms, 75 k-points, spin-polarised): 68 s (bands at 5 k-points) and 74 s (bands at 7 k-points) on 16 vCPUs (AMD EPYC)."]}}